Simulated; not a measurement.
{"formula": "LaVO4", "space_group": "I4_1/amd", "property": "quasiparticle band gap", "method": {"name": "G₀W₀ from r²SCAN with the DFT code's correction for the incomplete basis and the self-energy's off-diagonal terms, without phonons or spin–orbit coupling, but for the values that name the coupling", "program": "The DFT code, with the basis correction and the off-diagonal terms from", "known_error": "In our tests on 28 compounds of Ti, V or Cr, G₀W₀ from r²SCAN with the basis correction and the self-energy's diagonal alone missed 9 measured band gaps by 0.3 eV on average (by 6% in the median) and by 0.9 at worst, and was too wide in 7 and too narrow in 2. It lay from 0.27 eV below to 2.61 eV above the 19 measured optical gaps, which excitons can lower, and differed from them by 32% in the median. Spin–orbit coupling was included in 24 of those tests."}, "notes": ["For the gap with spin–orbit coupling, each band edge is moved as the coupling moves it in r²SCAN.", "Excitons absorb light below this gap: by some tens of meV in a covalent semiconductor, by up to several tenths of an eV in an oxide, and by 1 to 4 eV where molecular ions or separate groups, such as NO₂⁻ or VO₄³⁻, hold them.", "Coordinates of k are in the reciprocal axes of the conventional cell."], "caution": "Some of these results are doubtful; see the notes after them.", "values": {"band_gap_eV": 5.0, "gap_type": "indirect, but nearly direct", "valence_top_at": "zone-boundary point k = (0.5, 0, 0.5)", "conduction_bottom_at": "Γ", "least_direct_gap_eV": 5.02, "least_direct_gap_at": "Γ", "numerical_error_eV": 0.26, "quasiparticle_weight_at_valence_top": 0.75, "quasiparticle_weight_at_conduction_bottom": 0.76, "gap_between_the_same_states_in_r²SCAN_eV": 3.45, "gap_between_the_same_states_with_bare_exchange_eV": 15.1, "band_gap_with_spin_orbit_eV": 5.0, "least_direct_gap_with_spin_orbit_eV": 5.02}, "measured": ["Measured on LaVO4 (monoclinic monazite, P21/c): band gap 3.5 eV (powder).", "Measured on LaVO4 (monoclinic monazite, P21/c): band gap 3.4 eV (powder, 300 K, diffuse reflectance).", "Measured on LaVO4 (P21/c): optical gap 3.4 eV (roughly, from a Tauc plot that assumes an indirect gap, at room temperature, by diffuse reflectance, on a polycrystal)."], "structure": {"origin_choice": 2, "cell": {"a": 7.468, "c": 6.542}, "sites": [["La", "4a", 0, 0.75, 0.125], ["V", "4b", 0, 0.25, 0.375], ["O", "16h", 0, 0.0731, 0.2087]], "relaxed_in": "r²SCAN", "starting_structure": "a calculated one from the Materials Project"}, "ground_state": {"method": "r²SCAN", "program": "dft", "energy_above_hull_meV_per_atom": 0, "band_gap_eV": 3.45, "magnetic_order": "none"}, "notes_on_the_results": {"notes": ["Other k-points, in another valley or along a flat band, lie so near an edge in energy that whether the gap is direct is too close to tell.", "On 64 k-points, with the screening and the empty bands cut off at 100 eV, G₀W₀'s gap is an unconverged 5.18 eV between the two states that form the edges with the basis correction, but before the bands mix. Extrapolating the mesh, from 32 and 64 points, changes that by −0.01 eV. The DFT code's own correction for the incomplete basis, taken from two further runs on that finer mesh, one without it and one with it and with the program's own choice of bands and screening cutoff, changes it by −0.17 eV. The self-energy's off-diagonal terms, which let the bands mix, are from one more run on that mesh, with more bands, and change the gap by −0.01 eV. The numerical error is about ±0.26 eV, mostly from the basis. The basis's share of that error isn't measured for this crystal, but is taken as 40% of the correction, and at least 0.25 eV. That of the mixing is taken as 1% of the gap.", "r²SCAN can mix the empty f levels of La with the d levels, which the off-diagonal terms can undo.", "The weights Z, the gaps between the same states and any remark on the bands' order are for the states before they mix.", "The compact d and f levels of La and V converge very slowly with the basis in GW, so where they form a band edge, the gap rests on the DFT code's correction for that basis, and may be off by a few tenths of an eV. Its accuracy isn't established for V, where the error may be larger.", "Spin–orbit coupling changes r²SCAN's gap by under 0.02 eV.", "The quasiparticle equation is linearised, but for the off-diagonal terms' effect, which is the difference between its roots with and without them. The weights Z are from the runs without the basis correction.", "The DFT code gives the quasiparticle levels and their correction for the basis, and our own scripts extrapolate them in k-points and interpolate them onto a denser mesh of k-points."]}, "run_times": {"this_property": ["G₀W₀@r²SCAN quasiparticle energies with their ground state (12 atoms, 32 k-points, 462 bands, 100 eV screening cutoff): 9.4 min on 4 vCPUs (Intel Xeon).", "G₀W₀@r²SCAN quasiparticle energies with their ground state (12 atoms, 4×4×4 k-mesh, 462 bands, 100 eV screening cutoff): 3.8 min on 16 vCPUs (AMD EPYC).", "r²SCAN single point with band energies (12 atoms, 45 k-points, bands at 10 k-points): 5 s on 4 vCPUs (Intel Xeon).", "G₀W₀@r²SCAN quasiparticle energies without the basis correction, with their ground state (12 atoms, 4×4×4 k-mesh, 462 bands, 100 eV screening cutoff): 50 s on 4 vCPUs (Intel Xeon).", "G₀W₀@r²SCAN quasiparticle energies with the basis correction, with their ground state (12 atoms, 4×4×4 k-mesh, 331 bands, 100 eV screening cutoff): 53 s on 4 vCPUs (Intel Xeon).", "G₀W₀@r²SCAN quasiparticle energies with the basis correction and off-diagonal terms, with their ground state (12 atoms, 4×4×4 k-mesh, 403 bands, 100 eV screening cutoff): 5.8 min on 4 vCPUs (Intel Xeon).", "r²SCAN+SOC single point with band energies (12 atoms, 45 k-points, with a search for the band edges): 33 s on 16 vCPUs (AMD EPYC).", "Together these used 2.3 vCPU-hours."]}}